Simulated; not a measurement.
{"fragment": "SiI2OC(CH3)(CHC(CH3)(O))", "formula": "SiC5H7O2I2", "face": "NiSi(010)", "about": "Part of a network of reactions for the thermal atomic layer deposition of NiSi on itself. The slab was cut from the crystal at rev-vdW-DF2's lattice (a = 5.156, b = 3.364, c = 5.600 Å), and is 6.7 Å thick, with its lowest 40% of atoms held and Ni and Si outermost. In rev-vdW-DF2 its surface energy is 16% above that of the lowest face that was tried, (111), at chemical potentials midway between those of the film's equilibria with its two neighbouring solids. In rev-vdW-DF2's tests of this slab with Cl, CO and an adatom, a finer k-mesh than the energies' moved an energy of adsorption by up to 0.01 eV (0.9%), a wider cell (where the site was the same) by 0.05 eV (3.9%), and more held layers by 0.03 eV (2.3%), where the percentages are of those energies' mean size. Large adsorbates in the wide cell also shift the top atoms sideways, by up to 0.5 Å, which those tests don't cover. ", "method": "Plane-wave PAW DFT. rev-vdW-DF2 made the structures and vibrations, from starts that learned potentials proposed, and r²SCAN+rVV10, optB88-vdW and RPBE are single points on those structures. optB88-vdW is close kin to rev-vdW-DF2, so their agreement shows little, and RPBE has no dispersion, so it binds large fragments too weakly. A star marks what is adsorbed. Each fragment is alone in its cell on a clean face, where a film that grows is crowded and rough. Energies are electronic, with no zero-point energy unless they say so. The slab is Ni60Si60, with its lowest 48 atoms held, in a cell of 1.73 nm² by 25 Å, with a dipole correction. Its k-mesh is 2×2 shifted for structures and 3×3 shifted for energies, which are extrapolated from a Gaussian smearing of 0.2 eV. Each energy had a search for lower electronic states. rev-vdW-DF2's also tested for a magnet, and the other methods have spin only where it found one. Free molecules and solids were relaxed in rev-vdW-DF2 too, in cells and meshes of their own, and each method has one cutoff for them and the slab. Atoms count as bonded within 1.22 times the sum of their covalent radii plus 0.1 Å, and hollows of different stacking aren't told apart. Wavenumbers are with the slab held still, so by the reduced mass the stretch of a bond to one of its atoms is too low, by up to about half where that atom is much the lighter.", "search": "The learned potential PET-MAD relaxed 112 starts, which were made by docking it at random sites. It then tried 96 changes to the lowest. Another learned potential relaxed 144 more starts. DFT relaxed 4 of the proposed structures.", "known_errors": ["Against 9 binding energies of H, O and small molecules on Ru, Rh and Ir, derived from measurements, the mean absolute error was 0.33 eV (29% of the mean size) in rev-vdW-DF2, 0.49 (43%) in r²SCAN+rVV10, 0.33 (29%) in optB88-vdW and 0.29 (25%) in RPBE. In rev-vdW-DF2, all of them were too strong. RPBE's error is mostly that of NH₃ and two alkanes, which it binds too weakly or not at all. In rev-vdW-DF2, 7 differences between them of over 0.2 eV (0.61 on average) were 25% off, and 100% had the right sign. So rev-vdW-DF2 missed our pass mark (0.2 eV and 25%, with differences under 50% off and 85% right in sign). Trends between faces are barely tested. No measured case had a halogen, a precursor or a large ligand, or was on Mo or a compound.", "A random 75 early fragments were searched again, about three times as hard and from another seed. In rev-vdW-DF2 that found a state over 0.1 eV lower (3% of a mean formation energy) in 6 of them, by at most 0.8 eV. The larger ones among them had had about 50 to 65 starts on PET-MAD, where later ones have 112."], "first_starts_that_became_something_else_on_PET-MAD": {"SiIOC(CH3)(CHC(CH3)(O))* + I*": 35, "cyclo[C(CH3)CHC(CH3)OSiIO]* + I*": 11, "SiOC(CH3)(CHC(CH3)(O))* + 2 I*": 10, "acac* + SiI* + I*": 3, "others": 5}, "formation_energy_eV": {"reaction": "5 CH4(g) + 2 H2O(g) + SiH4(g) + 2 HI(g) → SiI2OC(CH3)(CHC(CH3)(O))* + 11.5 H2(g)", "rev-vdW-DF2": 0.12, "r²SCAN+rVV10": 0.36, "optB88-vdW": -0.05, "RPBE": 3.32, "range": "3.37 eV, 350% of their mean size (0.41 eV without RPBE)", "signs": "differ"}, "in_rev-vdW-DF2": {"bonded": "C to 1 Si; O to 1 Si; C to 1 Ni; Si to 1 Si; I to 1 Ni (×2)", "bonds_to_the_slab_Å": {"C5–Si(s)": [2.04], "O6–Si(s)": [1.68], "C7–Ni(s)": [2.23], "Si15–Si(s)": [2.31], "I16–Ni(s)": [2.74], "I17–Ni(s)": [2.92]}, "own_bonds_Å": {"C1–C5": 1.53, "C5–O6": 1.44, "C5–C7": 1.52, "C7–C9": 1.39, "C9–C10": 1.5, "C9–O14": 1.39, "O14–Si15": 1.66, "Si15–I16": 2.54, "Si15–I17": 2.58}, "bader_charge_e": -1.61, "bader_charges_e": {"C1": 0.03, "C5": -0.01, "O6": -1.32, "C7": -0.1, "C9": 0.45, "C10": 0.04, "O14": -1.35, "Si15": 1.22, "I16": -0.34, "I17": -0.38}, "work_function_eV": {"clean": 5.02, "with_it": 4.48}, "d_band_centre_of_the_bonded_atoms_when_clean_eV": -1.77, "largest_move_of_a_slab_atom_Å": 0.49, "poses_and_their_eV_above_it_on_the_structures_mesh": [["C to 1 Si; O to 1 Si; C to 1 Ni; Si to 2 Ni; I to 1 Si; I to 1 Ni", -0.01], ["C to 1 Si; O to 1 Si; C to 1 Ni; Si to 1 Si; I to 1 Ni (×2)", 0.0], ["C to 1 Ni and 1 Si; O to 1 Si; C to 1 Si (×2); Si to 1 Si; I to 1 Ni", 0.31], ["C to 1 Si (×2); O to 1 Si; C to 1 Ni; Si to 1 Ni; I to 1 Ni", 0.38]], "structure_Å": "C1 0.00 0.00 2.90; H2 -1.07 0.03 3.14; H3 0.27 -1.04 2.67; H4 0.58 0.33 3.78; C5 0.32 0.89 1.70; O6 1.74 0.83 1.48; C7 -0.14 2.31 1.96; H8 -1.23 2.38 2.08; C9 0.53 3.38 2.56; C10 -0.18 4.53 3.21; H11 -0.13 4.40 4.30; H12 0.30 5.49 2.96; H13 -1.24 4.58 2.90; O14 1.85 3.28 2.97; Si15 3.14 3.73 2.04; I16 4.97 2.08 2.69; I17 4.00 6.07 2.67; Si(s) -0.83 0.30 0.11; Si(s) 2.42 0.31 0.03; Ni(s) 0.11 3.69 0.22; Si(s) 2.36 3.93 -0.13; Ni(s) 5.92 1.88 0.13; Ni(s) 3.72 7.42 0.10"}, "run_times": ["a search for a fragment's poses with the learned potential PET-MAD (137 atoms): 1,690 s on 16 vCPUs (AMD EPYC).", "relaxations with a learned potential, and not DFT (137 atoms): 32 s on one shared H100.", "rev-vdW-DF2 relaxation of a slab, 5 runs (120 to 137 atoms): 128 to 406 s each on 16 vCPUs (AMD EPYC, Intel Xeon).", "rev-vdW-DF2 single point on a slab, with a search for lower electronic states, 4 runs (120 to 137 atoms): 95 to 842 s each on 16 vCPUs (AMD EPYC, Intel Xeon).", "r²SCAN+rVV10 single point on a slab, with a search for lower electronic states, 2 runs (120 to 137 atoms): 301 to 472 s each on 16 vCPUs (AMD EPYC, Intel Xeon).", "optB88-vdW single point on a slab, with a search for lower electronic states, 2 runs (120 to 137 atoms): 100 to 124 s each on 16 vCPUs (AMD EPYC).", "RPBE single point on a slab, with a search for lower electronic states, 2 runs (120 to 137 atoms): 83 to 119 s each on 16 vCPUs (AMD EPYC, Intel Xeon).", "rev-vdW-DF2 force constants of an adsorbate by finite differences in the DFT code, 3 runs (137 atoms): 906 to 1,382 s each on 16 vCPUs (AMD EPYC, Intel Xeon)."]}